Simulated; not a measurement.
{"formula": "URu6P4", "space_group": "P-6m2", "property": "relaxed structure and formation energy", "method": {"name": "r²SCAN", "program": "dft", "known_error": "On compounds of Pa to Cm in our tests, with or without rVV10, it missed over 50 measured formation enthalpies by 0.07 to 0.08 eV per atom and 147 volumes by 2.2% on average. Its competing phases and elements may have used any of our builds. Put on one zero, their energies agreed within 0.13 meV per atom in nine of ten, but about one magnetic run in fifty ended in another state."}, "notes": ["A learned potential took the relaxation's first steps, and DFT finished it. No distortion of lower symmetry was looked for, except any that an order of spins or orbitals brings, so the crystal may be unstable against one.", "The values with spin–orbit coupling rest on a further run, with no atom moved and the spins started along c. All the others leave it out. With Pa to Cm we haven't tested the coupling's effect on the formation energy against measurement, and it can differ much between functionals and between programs.", "The hull is built from a list of measured and predicted phases of these elements, in the same method. Most of those were relaxed by a learned potential and then loosely by DFT, which in a few left the potential's cell as it was.", "In our tests the cohesive energies of 22 transition metals missed by 0.4 eV per atom on average, and a compound carries its elements' errors in proportion.", "In our tests the cohesive energies of Th to Cm missed by up to 1 eV per atom.", "The states at the Fermi level are averaged over about 0.1 eV.", "A label such as Ru1 counts that element's sites, in the structure's order.", "Our list of phases has no other structure of this formula, so none was compared.", "A partly filled 5f shell has several states in r²SCAN, and a calculation can end in one that is up to 0.1 eV per atom above the lowest, with another gap and another ranking of the magnetic orders. In our tests, r²SCAN's volumes for metals with moments on uranium ran from 4% too small to 7% too large.", "The moments on uranium are the spins alone, without the orbital moment, which opposes the spin and is usually as large or larger. The real moments on uranium, and their order, may be quite different, and in many such metals they vanish.", "Uranium has no stable isotope, so this crystal is radioactive.", "DFT can miss strong correlation in the 5f bands of uranium, so the real states at the Fermi level may be quite different.", "r²SCAN can give a metal moments that are too large, or that the real one lacks, and can choose the wrong order."], "structure": {"cell": {"a": 6.885, "c": 3.742}, "sites": [["U", "1a", 0, 0, 0], ["Ru", "3j", 0.533, 0.467, 0], ["Ru", "3k", 0.1974, 0.8026, 0.5], ["P", "1c", "1/3", "2/3", 0], ["P", "3k", 0.8065, 0.1935, 0.5]], "relaxed_in": "r²SCAN", "before_relaxation": {"source": "a calculated one from the Alexandria database", "space_group": "P-6m2", "cell": {"a": 6.895, "c": 3.781}, "sites": [["U", "1a", 0, 0, 0], ["Ru", "3j", 0.5318, 0.4682, 0], ["Ru", "3k", 0.1957, 0.8043, 0.5], ["P", "1c", "1/3", "2/3", 0], ["P", "3k", 0.8057, 0.1943, 0.5]]}}, "values": {"formation_energy_eV_per_atom": -0.764, "energy_above_hull_meV_per_atom": 0, "cohesive_energy_eV_per_atom": 5.93, "band_gap_eV": 0.0, "states_at_fermi_level_per_eV_per_atom": 0.63, "unenhanced_sommerfeld_coefficient_mJ_per_K2_per_mol_of_atoms": 1.49, "density_g_per_cm3": 10.47, "volume_Å3_per_atom": 13.97, "magnetic_order": "ferromagnetic", "kind_of_order_is_decided_in_this_method": true, "net_moment_μB_per_formula_unit": 1.88, "formation_energy_with_spin_orbit_eV_per_atom": -0.767, "band_gap_with_spin_orbit_eV": 0.0, "states_at_fermi_level_with_spin_orbit_per_eV_per_atom": 0.64, "dimensions_of_bonding": 3, "is_polar": false, "nearest_neighbours_Å": {"Ru–P": 2.33, "U–P": 2.97}, "neighbours": {"U": "6 P at 2.97 Å, 12 Ru (6 at 3.01 and 6 at 3.47 Å) and 2 U at 3.74 Å [UP₆ trigonal prism]", "Ru1": "5 P (1 at 2.38 and 4 at 2.48 Å), 6 Ru (2 at 2.76 and 4 at 2.82 Å) and 2 U at 3.47 Å", "Ru2": "4 P (2 at 2.33 and 2 at 2.48 Å), 6 Ru (2 at 2.81 and 4 at 2.82 Å) and 2 U at 3.01 Å [RuP₄ tetrahedron, angles 98 to 118°]", "P1": "9 Ru (3 at 2.38 and 6 at 2.48 Å)", "P2": "6 Ru (2 at 2.33 and 4 at 2.48 Å) and 2 U at 2.97 Å"}, "lowest_mixture_of_other_formulas": [{"formula": "U2Ru12P7", "space_group": "P-6", "share_of_atoms": 0.881, "formation_energy_eV_per_atom": -0.757, "structure_is_by_analogy": true}, {"formula": "RuP2", "space_group": "Pnnm", "share_of_atoms": 0.084, "formation_energy_eV_per_atom": -0.69, "structure_is_from": "the Materials Project"}, {"formula": "URu2P2", "space_group": "I4/mmm", "share_of_atoms": 0.035, "formation_energy_eV_per_atom": -0.951, "structure_is_by_analogy": true}], "energy_above_that_mixture_meV_per_atom": -5}, "notes_on_the_results": {"notes": ["Through its 6 P, U shares faces with 2 U, edges with 12 Ru, and corners with 12 Ru. Through its 5 P, Ru1 shares edges with 2 U and 8 Ru, and corners with 4 U and 12 Ru (Ru–P–Ru 120 to 139°). Through its 4 P, Ru2 shares edges with 2 U and 6 Ru, and corners with 14 Ru (Ru–P–Ru 98 to 142°).", "The formation energy is relative to α-U, hcp Ru and black P (measured enthalpies usually start from red P or else from white P, which lies higher).", "The relaxed crystal is itself among the listed phases, one from Alexandria."]}, "run_times": {"relaxation_and_ground_state": ["The learned potential PET-OMat, first guess at the structure, which DFT may not use (11 atoms): 10 s on 4 vCPUs (AMD EPYC).", "r²SCAN single point, 5 runs (11 atoms): from 8 s (96 k-points, spin-polarised) to 24 s (637 k-points, spin-polarised) on 4 vCPUs (AMD EPYC), summing to 69 s.", "r²SCAN single point, 7 runs (spin-polarised): from 12 s (11 atoms, 1,024 k-points) to 2.7 min (44 atoms, 256 k-points) on 16 vCPUs, summing to 5.8 min.", "r²SCAN relaxation, 2 runs (spin-polarised): 57 s (11 atoms, 360 k-points, 7 steps) and 3.9 min (44 atoms, 108 k-points, 6 steps) on 16 vCPUs (AMD EPYC).", "r²SCAN single point with band energies (11 atoms, 1,024 k-points, bands at 148 k-points, spin-polarised): 17 s on 16 vCPUs (AMD EPYC).", "r²SCAN single point with density of states (11 atoms, 200 k-points, 1,600-point k-mesh for the density of states, spin-polarised): 9 s on 16 vCPUs (AMD EPYC).", "r²SCAN+SOC single point with density of states (11 atoms, 200 k-points, 1,600-point k-mesh for the density of states): 48 s on 16 vCPUs (Intel Xeon).", "Together these used 3.2 vCPU-hours."]}}